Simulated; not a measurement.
{"material": "amorphous In₆₀Sn₂₄Si₁₆ oxide", "family": "amorphous oxide semiconductors", "design": {"base": "In", "second": "Sn", "second_percent": 24, "third": "Si", "third_percent": 16, "fourth": null, "fourth_percent": 0}, "nominal_atomic_percent": {"In": 22.22, "O": 62.96, "Si": 5.93, "Sn": 8.89}, "method": "One cell of this glass, which learned potentials quenched from the melt and DFT then relaxed. One cell's values scatter about the glass's. Springs kept the hot anions from pairing. So fast a quench leaves more disorder than a real glass has, and the composition may really crystallise or unmix. VASP then calculated the cells in r²SCAN+rVV10 at one k-point, without spin. A cell counts as relaxed if no force is over 0.15 eV/Å. A learned potential proposes how the ions follow a strain or a field, and directions in which it slides are pinned. That can leave one cell's modulus a fifth too high. The moduli are Voigt's averages, an upper bound. Neighbours are counted within 1.32 times the cation's usual distance to its three nearest anions, and their means are over the cations. The mean bond length averages each kind of bond's median. The formation energy is from the elements' crystals and molecules, whose runs had their own cutoff and k-meshes, with no correction. The electrons' responses are plain r²SCAN's. ε∞ is from our DFT code, by perturbation theory on a 3×3×3 mesh, with the cells as VASP had relaxed them. The ions' part of κ is VASP's, with Born charges from a finite field at one k-point. The spectrum is VASP's, of independent electrons on a 3×3×3 mesh, with the empty bands raised by HSE06's shift. Tauc's line is fitted where α is 30,000 to 200,000 per cm, and no gap is given where it ends well below the cells' lowest transitions. The index is at 633 nm, from our DFT code's ε∞, with that spectrum's dispersion.", "check_against_measurements": {"summary": "Against measurements on dense films and bulk glasses of oxides and oxynitrides, this method's mean error, and its root-mean-square error in a change, were: density 1% low and 5% (45 cases); Young's modulus 18% low and 21% (29 cases); index 1% high and 3% (34 cases); dielectric constant κ 3% low and 37% (76 cases); Tauc gap 13% low and 23% (31 cases, and 1 with no value). Over amorphous materials of all sorts, they were 1% high and 2% for 50 bond lengths, and 1% high and 13% for 53 coordination numbers. No formation energy or thermal conductivity was compared. Those cases had ε∞ from VASP's finite field at one k-point, so the index and κ with our DFT code's ε∞ haven't been compared with measurements.", "properties": {"density": {"bar": "met", "least_change_taken_as_resolved": "12%"}, "Young's modulus": {"bar": "missed, with an error in a change of 21% (23% among films), against a bar of 11% and 64% for predicting no change", "least_change_taken_as_resolved": "26%"}, "refractive index": {"bar": "missed, with an error in a change of 4.1% among films, against a bar of 3.5% and 19% for predicting no change", "least_change_taken_as_resolved": "7%"}, "dielectric constant κ": {"bar": "missed, with an error in a change of 37% (45% among films), against a bar of 15% and 90% for predicting no change", "least_change_taken_as_resolved": "57%"}, "mean bond length": {"bar": "missed, with an error in a change of 2.7% among films, against a bar of 2% and 22% for predicting no change", "least_change_taken_as_resolved": "4%"}, "mean coordination number": {"bar": "missed, with an error in a change of 13% (15% among films), against a bar of 10% and 69% for predicting no change", "least_change_taken_as_resolved": "17%"}}}, "atoms_in_the_cell": {"In": 22, "O": 61, "Si": 6, "Sn": 8}, "density_g_per_cm3": 6.19, "youngs_modulus_gpa": 116.622, "mean_coordination": 5.5, "mean_bond_length_angstrom": 2.079, "formation_energy_ev_per_atom": -1.994, "static_dielectric_constant": 13.399, "refractive_index": 2.044, "bulk_modulus_gpa": 100.387, "shear_modulus_gpa": 44.635, "electronic_dielectric_constant": 4.002, "hse06_gap_between_levels_at_gamma_ev": 2.679, "failures": [], "structure_from_the_learned_potential": {"cubic_cell_side_angstrom": 10.765, "positions_angstrom": {"In": [[3.971, 6.94, 3.777], [6.111, 7.353, 0.874], [6.009, 6.984, 6.269], [4.455, 1.701, 8.275], [2.424, 10.318, 9.993], [8.203, 5.854, 9.918], [10.099, 0.088, 7.649], [1.62, 10.704, 4.937], [0.756, 8.078, 2.412], [9.68, 8.716, 10.139], [4.435, 10.362, 5.634], [9.964, 3.719, 0.943], [1.642, 8.4, 7.413], [8.019, 5.603, 3.182], [0.413, 5.583, 5.098], [7.645, 1.856, 2.737], [10.457, 2.636, 4.295], [4.942, 4.933, 8.667], [0.294, 0.607, 1.743], [7.018, 10.189, 8.54], [1.567, 2.474, 7.002], [5.967, 0.335, 0.796]], "O": [[3.541, 0.076, 3.612], [0.256, 4.426, 2.822], [7.608, 6.249, 5.235], [0.254, 1.103, 5.981], [3.441, 9.241, 8.405], [10.588, 9.08, 6.251], [8.768, 3.725, 9.828], [1.907, 4.001, 8.34], [1.071, 3.681, 5.434], [9.27, 4.481, 4.725], [6.178, 0.264, 4.517], [9.869, 6.873, 9.176], [4.87, 5.475, 5.086], [8.396, 9.023, 4.678], [8.194, 10.693, 6.878], [7.005, 7.449, 2.719], [7.673, 7.922, 10.391], [6.265, 5.364, 10.649], [2.673, 8.559, 3.113], [8.873, 5.502, 1.266], [9.795, 4.568, 7.602], [10.419, 7.345, 4.095], [7.497, 10.524, 2.144], [0.992, 6.503, 6.842], [8.855, 10.428, 9.417], [0.587, 4.698, 10.43], [2.704, 9.131, 5.762], [4.39, 3.633, 7.007], [3.507, 4.878, 10.314], [0.704, 2.173, 0.419], [6.825, 3.898, 2.545], [4.047, 2.959, 4.401], [5.96, 8.58, 7.736], [4.354, 6.552, 1.762], [10.499, 2.087, 8.413], [4.796, 2.051, 1.556], [0.732, 9.737, 8.844], [6.461, 3.363, 5.469], [2.631, 3.789, 1.851], [1.364, 1.535, 3.423], [10.748, 9.399, 1.024], [7.278, 1.993, 0.65], [6.912, 5.536, 7.802], [5.012, 9.486, 1.919], [9.672, 2.091, 2.294], [5.363, 0.007, 9.671], [0.066, 9.818, 3.716], [3.037, 1.031, 6.601], [5.376, 3.079, 9.554], [4.285, 6.736, 7.617], [2.249, 5.719, 3.87], [5.715, 0.652, 7.068], [5.297, 8.388, 4.768], [8.549, 1.77, 4.578], [2.801, 8.796, 0.671], [2.752, 1.582, 9.453], [1.904, 7.089, 9.312], [2.609, 0.277, 1.384], [8.093, 2.772, 7.375], [4.756, 7.572, 10.009], [1.535, 6.313, 1.501]], "Si": [[3.369, 9.705, 2.133], [9.964, 8.833, 4.773], [4.582, 8.102, 8.492], [9.329, 3.177, 8.413], [4.85, 3.866, 5.444], [1.719, 4.989, 2.505]], "Sn": [[7.228, 1.368, 5.942], [3.043, 6.788, 0.182], [3.261, 2.018, 2.843], [0.645, 5.639, 8.627], [6.004, 3.53, 0.68], [7.993, 4.596, 6.319], [6.789, 9.289, 3.557], [2.091, 3.338, 10.305]]}}, "structure_relaxed_by_dft": {"cubic_cell_side_angstrom": 10.742, "positions_angstrom": {"In": [[3.939, 6.935, 3.781], [6.1, 7.375, 0.861], [6.008, 6.97, 6.244], [4.467, 1.683, 8.266], [2.422, 10.306, 9.974], [8.165, 5.855, 9.873], [10.095, 0.109, 7.647], [1.617, 10.652, 4.925], [0.724, 8.048, 2.41], [9.67, 8.714, 10.098], [4.439, 10.315, 5.634], [9.921, 3.707, 0.934], [1.646, 8.375, 7.397], [8.015, 5.602, 3.169], [0.403, 5.56, 5.104], [7.613, 1.87, 2.759], [10.441, 2.612, 4.296], [4.911, 4.927, 8.64], [0.268, 0.605, 1.731], [7.028, 10.118, 8.564], [1.609, 2.476, 6.983], [5.97, 0.34, 0.791]], "O": [[3.551, 0.061, 3.6], [0.236, 4.413, 2.811], [7.609, 6.235, 5.217], [0.278, 1.098, 5.983], [3.43, 9.239, 8.379], [10.574, 9.057, 6.244], [8.737, 3.727, 9.806], [1.907, 4.006, 8.329], [1.093, 3.668, 5.415], [9.254, 4.446, 4.719], [6.168, 0.27, 4.506], [9.842, 6.863, 9.15], [4.864, 5.463, 5.068], [8.351, 9.008, 4.701], [8.192, 10.64, 6.891], [7.048, 7.461, 2.679], [7.628, 7.961, 10.297], [6.241, 5.373, 10.622], [2.639, 8.545, 3.102], [8.847, 5.509, 1.247], [9.764, 4.567, 7.582], [10.361, 7.313, 4.096], [7.496, 10.516, 2.141], [0.985, 6.487, 6.831], [8.854, 10.461, 9.439], [0.578, 4.694, 10.416], [2.714, 9.071, 5.74], [4.352, 3.621, 6.984], [3.503, 4.866, 10.304], [0.7, 2.165, 0.416], [6.794, 3.909, 2.557], [4.032, 2.946, 4.374], [5.943, 8.561, 7.7], [4.357, 6.555, 1.77], [10.5, 2.098, 8.406], [4.779, 2.051, 1.537], [0.73, 9.709, 8.834], [6.438, 3.337, 5.47], [2.618, 3.776, 1.85], [1.353, 1.51, 3.413], [10.719, 9.378, 1.018], [7.272, 2.009, 0.654], [6.893, 5.516, 7.782], [5.017, 9.456, 1.919], [9.635, 2.09, 2.295], [5.345, 10.734, 9.656], [0.044, 9.783, 3.71], [3.054, 1.009, 6.571], [5.376, 3.077, 9.524], [4.258, 6.726, 7.579], [2.226, 5.715, 3.869], [5.717, 0.628, 7.067], [5.29, 8.366, 4.745], [8.547, 1.736, 4.587], [2.813, 8.787, 0.665], [2.748, 1.585, 9.422], [1.902, 7.077, 9.298], [2.61, 0.285, 1.381], [8.088, 2.745, 7.356], [4.742, 7.554, 9.975], [1.529, 6.304, 1.498]], "Si": [[3.366, 9.685, 2.131], [9.922, 8.807, 4.777], [4.561, 8.089, 8.46], [9.312, 3.17, 8.397], [4.832, 3.851, 5.423], [1.702, 4.977, 2.501]], "Sn": [[7.225, 1.334, 5.947], [3.043, 6.78, 0.191], [3.245, 1.995, 2.824], [0.643, 5.631, 8.615], [5.988, 3.537, 0.678], [7.97, 4.569, 6.296], [6.774, 9.277, 3.537], [2.084, 3.333, 10.289]]}}, "run_times": ["r²SCAN response to a field in our DFT code, 4 runs (97 to 100 atoms): 25 to 32 s each on one H100."]}